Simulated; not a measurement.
{"formula": "CaMgSiO4", "space_group": "Pnma", "property": "quasiparticle band gap", "method": {"name": "G₀W₀ from r²SCAN, without phonons or spin–orbit coupling", "program": "dft", "known_error": "In our tests on 11 crystals to which it gave over 7 eV, G₀W₀ from r²SCAN missed the measured band gap by 0.45 eV on average and by up to 0.9, and was too wide in all five oxides and too narrow in three of four fluorides."}, "notes": ["Excitons absorb light below this gap: by some tens of meV in a covalent semiconductor, by up to several tenths of an eV in an oxide, and by 1 to 4 eV where molecular ions or separate groups, such as NO₂⁻ or VO₄³⁻, hold them.", "The DFT code gives the quasiparticle levels, and our own scripts extrapolate them in plane waves and k-points and interpolate them onto a denser mesh of k-points.", "Coordinates of k are in the reciprocal axes of the conventional cell."], "caution": "Some of these results are doubtful; see the notes after them.", "structure": {"cell": {"a": 11.091, "b": 6.366, "c": 4.815}, "sites": [["Ca", "4c", 0.2236, 0.25, 0.4777], ["Mg", "4a", 0, 0, 0], ["Si", "4c", 0.4194, 0.25, 0.911], ["O", "4c", 0.0518, 0.25, 0.7476], ["O", "4c", 0.4232, 0.25, 0.2469], ["O", "8d", 0.1469, 0.5448, 0.2723]], "relaxed_in": "r²SCAN", "starting_structure": "a measured one from the Crystallography Open Database"}, "values": {"band_gap_eV": 8.02, "gap_type": "direct, or nearly so", "valence_top_at": "Γ", "conduction_bottom_at": "Γ", "least_direct_gap_eV": 8.02, "numerical_error_eV": 0.1, "quasiparticle_weight_at_valence_top": 0.8, "quasiparticle_weight_at_conduction_bottom": 0.87, "gap_between_the_same_states_in_r²SCAN_eV": 5.46, "gap_between_the_same_states_with_bare_exchange_eV": 14.9}, "ground_state": {"method": "r²SCAN", "program": "dft", "energy_above_hull_meV_per_atom": 0, "band_gap_eV": 5.46, "magnetic_order": "none"}, "notes_on_the_results": {"notes": ["Those differ slightly, which adds to the error of any difference between the runs, and can by itself fail a check.", "Other k-points, in another valley or along a flat band, lie so near an edge in energy that whether the gap is direct is too close to tell. Taken at face value, the valence band is 0.01 eV lower at a point near k = (0, 0, 0.36) than at Γ.", "On 18 k-points, with the screening and the empty bands cut off at 100 eV, G₀W₀'s gap is an unconverged 7.39 eV. Extrapolating the mesh, from 8 and 18 points, changes that by −0.01 eV. Extrapolating the basis, by runs with harder PAW files and cutoffs of up to 260 eV on a coarser mesh, and by a remainder that is fitted to higher cutoffs in small cells, changes it by +0.64 eV. The numerical error is about ±0.10 eV, mostly from the basis.", "Leaving out phonons usually makes so wide a gap wider than the real one, but G₀W₀ itself can fall short here, and the two errors then partly cancel: against measured gaps with the phonons' narrowing removed, G₀W₀ from r²SCAN was 0.3 eV too narrow in MgO and 0.9 in LiF.", "The remaining notes are on the crystal's structure and ground state.", "Learned potentials relaxed some other structures of this formula and put them higher, and DFT didn't calculate them, so one may still be lower."]}, "run_times": {"this_property": ["G₀W₀@r²SCAN quasiparticle energies with their ground state, 2 runs (28 atoms, 868 bands, 100 eV screening cutoff): 20 s (2 k-points) and 46 s (8 k-points) on 4 vCPUs (AMD EPYC).", "G₀W₀@r²SCAN quasiparticle energies with their ground state (28 atoms, 18 k-points, 868 bands, 100 eV screening cutoff): 27 s on 16 vCPUs (AMD EPYC).", "G₀W₀@r²SCAN quasiparticle energies with their ground state (28 atoms, 2 k-points, 927 bands, 105 eV screening cutoff): 3.2 min on 4 vCPUs (AMD EPYC).", "G₀W₀@r²SCAN quasiparticle energies with their ground state, 2 runs (28 atoms, 2 k-points): 3.0 min (1,732 bands, 165 eV screening cutoff) and 23 min (3,332 bands, 260 eV screening cutoff) on 16 vCPUs (AMD EPYC).", "r²SCAN single point with band energies (28 atoms, 24 k-points, bands at 7 k-points): 14 s on 4 vCPUs (AMD EPYC).", "Together these used 7.4 vCPU-hours."]}}